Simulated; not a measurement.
{"series": "Permittivity and gap: Ruddlesden–Popper Sr₃Ti₂O₇ with 2 M for Sr in 2 formula units, in the lowest arrangement found, stress-free", "what_changes": "M", "about": "These values are gathered from the members' own records, and the series may have further members that aren't given here. A pair of members is compared in the methods that have both. The methods disagree on it if two put it in opposite orders, each by more than any stated margin, and it's otherwise too close to tell if one is within that margin. Signs are counted likewise. A percentage is null where the mean size is within the margin. Agreement between methods doesn't show that they're right.", "quantities": [{"quantity": "1000 over the mean static permittivity", "methods_and_checks": ["DFT in VASP at 0 K, in small ordered cells, from structures that the learned potential PET-MAD proposed. Each functional has its own relaxations. A ferroelectric cell's permittivity is that of one frozen domain. So a dopant or strain that makes it more polar can lower it here, and yet raise it at room temperature, by bringing the Curie point nearer. No such permittivity has a check against measurements. Of the checks against measurements that bear on such cells, r²SCAN+rVV10 passed 2 and missed 3, as the members' records say. It missed the check of changes with doping and alloying. A doped cell is one arrangement in one shape of cell, either of which can decide the sign of a change."], "members": [{"member": "Ba", "note": "As the cell repeats, its added Ba atoms form endless sheets of sites under 4 Å apart. Its own record lists a doubt.", "r²SCAN+rVV10": 4.5, "PBEsol": 3.7, "LDA": 9.4}, {"member": "Ca", "note": "As the cell repeats, its added Ca atoms form endless sheets of sites under 4 Å apart. By formal charges, its ions' shifts give a polarisation in µC/cm² of 8.2 in r²SCAN+rVV10, 10.5 in PBEsol and 9.7 in the LDA. Its own record lists a doubt.", "r²SCAN+rVV10": 14.8, "PBEsol": 14.5, "LDA": 17.7}, {"member": "Pb", "note": "As the cell repeats, its added Pb atoms form endless rows of sites under 4 Å apart.", "r²SCAN+rVV10": 11.6, "PBEsol": 9.5, "LDA": 11.5}], "agreement": {"margin": 0.4, "all methods": {"on_each_member's_sign": {"agree": 3, "disagree": 0}, "on_each_pair's_order": {"agree": 3, "disagree": 0}}, "PBEsol against r²SCAN+rVV10": {"on_each_member's_sign": {"agree": 3, "disagree": 0}, "on_each_pair's_order": {"agree": 3, "disagree": 0}, "mean_difference": -1.07, "mean_absolute_difference_as_percent_of_the_mean_size": 10.4, "mean_absolute_difference_in_changes_between_members_as_percent_of_their_mean_size": 17.5}, "LDA against r²SCAN+rVV10": {"on_each_member's_sign": {"agree": 3, "disagree": 0}, "on_each_pair's_order": {"agree": 3, "disagree": 0}, "mean_difference": 2.57, "mean_absolute_difference_as_percent_of_the_mean_size": 25.6, "mean_absolute_difference_in_changes_between_members_as_percent_of_their_mean_size": 48.5}}}, {"quantity": "the permittivity between fields of ±1 MV/cm along the most polarisable axis", "methods_and_checks": ["DFT in VASP at 0 K, in small ordered cells, from structures that the learned potential PET-MAD proposed. Each functional has its own relaxations. Of the checks against measurements that bear on such cells, r²SCAN+rVV10 passed none and missed 1, as the members' records say. A doped cell is one arrangement in one shape of cell, either of which can decide the sign of a change."], "members": [{"member": "Ba", "note": "As the cell repeats, its added Ba atoms form endless sheets of sites under 4 Å apart. Its own record lists a doubt.", "r²SCAN+rVV10": 144.0, "PBEsol": 154.0, "LDA": 115.0}, {"member": "Ca", "note": "As the cell repeats, its added Ca atoms form endless sheets of sites under 4 Å apart. Its own record lists a doubt.", "r²SCAN+rVV10": 90.3, "PBEsol": 86.7, "LDA": 70.5}, {"member": "Pb", "note": "As the cell repeats, its added Pb atoms form endless rows of sites under 4 Å apart.", "r²SCAN+rVV10": 120.0, "PBEsol": 140.0, "LDA": 118.0}], "agreement": {"margin": 3.5, "all methods": {"on_each_member's_sign": {"agree": 3, "disagree": 0}, "on_each_pair's_order": {"agree": 2, "disagree": 0, "too_close_to_tell": 1}}, "PBEsol against r²SCAN+rVV10": {"on_each_member's_sign": {"agree": 3, "disagree": 0}, "on_each_pair's_order": {"agree": 3, "disagree": 0}, "mean_difference": 8.8, "mean_absolute_difference_as_percent_of_the_mean_size": 9.5, "mean_absolute_difference_in_changes_between_members_as_percent_of_their_mean_size": 43.9}, "LDA against r²SCAN+rVV10": {"on_each_member's_sign": {"agree": 3, "disagree": 0}, "on_each_pair's_order": {"agree": 2, "disagree": 0, "too_close_to_tell": 1}, "mean_difference": -16.9, "mean_absolute_difference_as_percent_of_the_mean_size": 14.3, "mean_absolute_difference_in_changes_between_members_as_percent_of_their_mean_size": 50.3}}}, {"quantity": "the gap, in eV", "methods_and_checks": ["DFT in VASP at 0 K, in small ordered cells, from structures that the learned potential PET-MAD proposed. Each functional has its own relaxations, but for the hybrids and any G₀W₀, which are on the r²SCAN+rVV10 structures. Of the checks against measurements that bear on such cells, HSE06 passed 1 and missed none, as the members' records say. A doped cell is one arrangement in one shape of cell, either of which can decide the sign of a change."], "members": [{"member": "Ba", "note": "As the cell repeats, its added Ba atoms form endless sheets of sites under 4 Å apart. Its own record lists a doubt.", "r²SCAN+rVV10": 2.27, "PBEsol": 1.86, "LDA": 1.86, "HSE06": 3.38, "dielectric-dependent hybrid": 3.48}, {"member": "Ca", "note": "As the cell repeats, its added Ca atoms form endless sheets of sites under 4 Å apart. Its own record lists a doubt.", "r²SCAN+rVV10": 2.43, "PBEsol": 2.04, "LDA": 2.03, "HSE06": 3.55, "dielectric-dependent hybrid": 3.7}, {"member": "Pb", "note": "As the cell repeats, its added Pb atoms form endless rows of sites under 4 Å apart.", "r²SCAN+rVV10": 2.04, "PBEsol": 1.68, "LDA": 1.51, "HSE06": 2.88, "dielectric-dependent hybrid": 2.92}], "agreement": {"margin": 0.02, "all methods": {"on_each_member's_sign": {"agree": 3, "disagree": 0}, "on_each_pair's_order": {"agree": 3, "disagree": 0}}, "PBEsol against r²SCAN+rVV10": {"on_each_member's_sign": {"agree": 3, "disagree": 0}, "on_each_pair's_order": {"agree": 3, "disagree": 0}, "mean_difference": -0.387, "mean_absolute_difference_as_percent_of_the_mean_size": 17.2, "mean_absolute_difference_in_changes_between_members_as_percent_of_their_mean_size": 12.8}, "LDA against r²SCAN+rVV10": {"on_each_member's_sign": {"agree": 3, "disagree": 0}, "on_each_pair's_order": {"agree": 3, "disagree": 0}, "mean_difference": -0.447, "mean_absolute_difference_as_percent_of_the_mean_size": 19.9, "mean_absolute_difference_in_changes_between_members_as_percent_of_their_mean_size": 33.3}, "HSE06 against r²SCAN+rVV10": {"on_each_member's_sign": {"agree": 3, "disagree": 0}, "on_each_pair's_order": {"agree": 3, "disagree": 0}, "mean_difference": 1.02, "mean_absolute_difference_as_percent_of_the_mean_size": 45.5, "mean_absolute_difference_in_changes_between_members_as_percent_of_their_mean_size": 71.8}, "dielectric-dependent hybrid against r²SCAN+rVV10": {"on_each_member's_sign": {"agree": 3, "disagree": 0}, "on_each_pair's_order": {"agree": 3, "disagree": 0}, "mean_difference": 1.12, "mean_absolute_difference_as_percent_of_the_mean_size": 49.9, "mean_absolute_difference_in_changes_between_members_as_percent_of_their_mean_size": 100.0}}}]}